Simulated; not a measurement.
{"formula": "BaAgAs", "space_group": "P6_3/mmc", "property": "spin–orbit splittings at the band edges", "method": {"name": "r²SCAN with spin–orbit coupling", "program": "dft", "known_error": "In our tests on 11 semiconductors with no atom heavier than tellurium, r²SCAN's split-off energies were typically 5% under the measured ones (in Carrier and Wei, arXiv:cond-mat/0403409), while its gaps are usually too narrow, and its spin splittings have had only one test against measurement (Sakano et al., arXiv:1205.3005)."}, "notes": ["The bands, and so the gap, were made self-consistent with spin–orbit coupling, with no atom moved.", "The crystal has an inversion, which with time reversal keeps every level twofold, so no band's spins are split."], "caution": "The crystal's structure or ground state is in some doubt; see the notes after the results.", "structure": {"cell": {"a": 4.608, "c": 8.907}, "sites": [["Ba", "2a", 0, 0, 0], ["Ag", "2c", "1/3", "2/3", 0.25], ["As", "2d", "1/3", "2/3", 0.75]], "relaxed_in": "r²SCAN+rVV10", "starting_structure": "a measured one from the Crystallography Open Database"}, "values": {"r²SCAN_gap_without_the_coupling_eV": 0.41, "r²SCAN_gap_with_the_coupling_eV": 0.36, "valence_top_at": "Γ", "conduction_bottom_at": "Γ", "valence_spin_splitting_meV": 0, "valence_spin_splitting_coefficient_α_eV_Å": 0, "conduction_spin_splitting_meV": 0, "conduction_spin_splitting_coefficient_α_eV_Å": 0}, "ground_state": {"method": "r²SCAN+rVV10", "program": "dft", "energy_above_hull_meV_per_atom": 0, "magnetic_order": "none"}, "notes_on_the_results": {"notes": ["Without the coupling, neither edge is a threefold level that lies clear of the other bands, so no split-off energy is given.", "The remaining notes are on the crystal's structure and ground state.", "In r²SCAN+rVV10, a gap as narrow as this crystal's is often half the real one, or less."]}, "run_times": {"this_property": ["r²SCAN single point, 2 runs (6 atoms): 4 s (75 k-points) and 5 s (320 k-points) on 4 vCPUs (AMD EPYC).", "r²SCAN single point with band energies, 2 runs (6 atoms, 196 k-points): 5 s (bands at 3 k-points) and 9 s (bands at 76 k-points) on 4 vCPUs (AMD EPYC).", "r²SCAN+SOC single point with band energies (6 atoms, 108 k-points, with a search for the band edges): 38 s on 16 vCPUs (Intel Xeon).", "Together these used 12 vCPU-minutes."]}}